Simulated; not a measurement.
{"formula": "Na2GeP2", "space_group": "Ibam", "property": "Bader charges", "method": {"name": "r²SCAN, with Bader's analysis of the density", "program": "our DFT code", "known_error": "In our tests on over 100 crystals, our DFT code's and VASP's mean charges of an element differed by 0.01 e in the median, and by about 0.3 e at most, in perchlorates, where our DFT code's match a calculation with all the electrons."}, "notes": ["A Bader charge is not an oxidation state: in a salt it's usually smaller, and in an alloy it also counts how the atoms share the space.", "Our own script averages the atoms' charges, and gives any maximum of the density on a bond between two like atoms of a non-metal or metalloid to those atoms."], "structure": {"cell": {"a": 6.568, "b": 11.237, "c": 6.258}, "sites": [["Na", "8j", 0.1408, 0.359, 0], ["Ge", "4a", 0, 0, 0.25], ["P", "8j", 0.1943, 0.1061, 0]], "relaxed_in": "r²SCAN", "starting_structure": "a calculated one, made by putting other elements into a structure from the Materials Project or the Crystallography Open Database and relaxing it with the learned potential PET-OMat"}, "values": {"mean_charges_e": {"Na": 0.84, "Ge": 0.67, "P": -1.18}, "mean_basin_volumes_Å3": {"Na": 10.6, "Ge": 16.7, "P": 38.8}}, "ground_state": {"method": "r²SCAN", "program": "our DFT code", "energy_above_hull_meV_per_atom": 33, "magnetic_order": "none"}, "notes_on_the_results": {"notes": ["The remaining notes are on the crystal's structure and ground state.", "At its size, the gap in r²SCAN is typically 20 to 40% too narrow, by our tests, and can be under half the real one."]}, "run_times": {"this_property": ["Our DFT code, r²SCAN single point with Bader charges (10 atoms, 180 k-points): 13 s on 4 vCPUs (Intel Xeon)."]}}